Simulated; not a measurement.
{"material": "amorphous SiO₂/largely crystalline HfO₂ with an oxide layer of 75% Ta and 25% Gd", "family": "dipole layers between amorphous silica and largely crystalline hafnia", "design": {"dopant": "Gd", "codopant": "Ta", "share": 75}, "added_cations_1e14_per_cm2": {"Gd": 1.81, "Ta": 5.44}, "method": "Learned potentials made this structure. NEP89 quenched the two films, and PET-MAD relaxed them, and then, with every mass set to 25 u, melted the middle of the stack at 5000 K, held it at 3200 K for 4.5 ps, cooled it to 1400 K in 9 ps and then to 100 K, and relaxed it. r²SCAN in VASP at 420 eV (PAW, Γ point, dipole correction) then relaxed it for up to 12 steps, towards 0.12 eV/Å. Atoms tagged 0 stayed where the potentials put them, and those tagged 2 moved as one body. A threshold shift is the vacuum step of a blank, which is the same stack with a layer of HfO₂, less this stack's. The learned potential is poor for open 4f shells, so it melted Y in place of Gd, and only the DFT relaxation tells the two apart. There Gd is trivalent, with its 4f electrons held in the core, so their levels are left out of the gap. Our DFT code has no PAW file of Eu, Gd or Yb with 4f in the core, so VASP calculated these cells. The undoped ones are our DFT code's.", "check_against_measurements": "This method missed its check: for six elements, differences between mean shifts were 0.32 V off, where 0.25 was allowed and predicting no change gives 0.44. That supports a large change's direction, and not its size. The other quantities are unchecked. Measured with Gd alone, in other stacks: about −0.35 V from a cap of unknown dose, though +0.11 V without the gate's silicon overlayer (Caraveo-Frescas et al., Applied Physics Letters, 2012).", "limits": "There is no silicon channel, gate metal or fixed charge, and the layer was put at the interface by hand. The potentials have no explicit long-range electrostatics. PET-MAD's energies favour large dipoles more than r²SCAN's do, so it probably exaggerates differences between layers. The slab's free faces can set its gap. The melt's height is fixed by an assumed volume for each oxide, which the added thickness mostly repeats.", "note": "This is one small glass. Its step scatters from glass to glass by 0.6 to 1.2 V, depending on the layer, so only the mean of many is a prediction. A state's shares are of its weight inside VASP's PAW spheres, and another division would give other shares.", "zero_of_the_shifts": "The blank only adds HfO₂ to HfO₂, which should shift nothing, yet its vacuum step lies 0.26 ± 0.05 V from that of the stack with no layer, for an unknown cause. So the zero of these shifts is unsure by about that much, and those from the blank were mostly more negative than the measured ones. This layer's mean shift is negative from the blank and positive from the stack with no layer, so the calculation doesn't show which way it moves a threshold.", "threshold_shift_of_all_cells_V": {"mean": -0.2, "standard_error": 0.069, "cells": 125, "mean_from_the_stack_with_no_layer": 0.067}, "r2SCAN": {"vacuum_step_hafnia_less_silica_eV": -0.413, "slab_gap_eV": 3.516, "highest_filled_state_shares": {"O": 0.9, "Si": 0.0, "Hf": 0.09, "Gd": 0.0, "Ta": 0.0}, "lowest_empty_state_shares": {"O": 0.15, "Si": 0.01, "Hf": 0.01, "Gd": 0.0, "Ta": 0.82}, "threshold_shift_V": -0.321, "largest_force_left_eV_per_angstrom": 0.104, "dopants": {"Gd": {"effective_coordination_number": 4.9, "oxygen_bond_angstrom": 2.255, "share_of_its_oxygens_on_Si": 0.27, "share_of_its_oxygens_on_Hf": 0.55}, "Ta": {"effective_coordination_number": 4.22, "oxygen_bond_angstrom": 1.889, "share_of_its_oxygens_on_Si": 0.33, "share_of_its_oxygens_on_Hf": 0.46}}, "Si_O_Si_bridges": 43, "oxygens_on_one_Si": 10, "O_O_bonds": 0}, "structure_from_the_learned_potentials": {"cell_angstrom": [10.5, 10.5, 30.0], "elements": "O O Si O O O O O O O Si O O O Si Si O O Si Si O O Si Si O O Si O Si Si O Si Si Si Si Si O Si Si O Si O Si O O O O O Si O O O O O O Si O O O O O O O Si O O Si O O O O O O Hf Hf Hf O O O Hf O O O O O Hf O O O Hf Hf Hf O O O Hf O O O O O Hf O O O O O O O Hf O O O O Hf O Hf O O Hf Hf O O O Hf O O O O O Hf O Hf Hf Hf Hf O Hf O O O Hf O Hf O O O O O Gd O O Ta O O O Ta O O Gd Ta O O Ta O O O Ta Ta O", "tags": "10100010110100101111011010000011100011111111101011110000100000100001011122112221211122111112122221211212212122121111121221112222222111121112222111111111111111111111111111", "positions_angstrom": [[8.586, 8.848, 10.182], [10.096, 2.97, 6.24], [1.288, 9.787, 11.478], [10.276, 7.886, 8.363], [8.275, 9.634, 7.72], [0.673, 5.413, 7.482], [5.753, 4.357, 11.148], [6.567, 9.819, 5.575], [1.146, 6.402, 9.947], [1.107, 0.702, 12.228], [7.968, 6.648, 6.589], [3.485, 3.312, 16.265], [10.433, 0.871, 7.784], [6.603, 4.826, 8.581], [6.616, 7.4, 12.027], [10.237, 1.318, 6.23], [3.732, 0.994, 14.11], [8.305, 2.478, 12.907], [7.877, 1.371, 11.768], [2.229, 5.624, 10.838], [8.426, 7.992, 5.733], [2.853, 2.371, 11.311], [8.36, 5.511, 16.265], [3.906, 7.888, 8.139], [3.504, 6.587, 11.251], [9.047, 0.356, 5.605], [1.273, 0.52, 8.615], [5.052, 3.951, 6.759], [8.095, 9.594, 6.107], [8.754, 8.41, 8.672], [6.787, 6.649, 10.607], [3.877, 8.163, 11.125], [3.032, 2.811, 9.738], [2.573, 0.771, 6.076], [4.541, 2.48, 7.21], [5.128, 10.182, 6.24], [2.751, 9.122, 11.801], [1.348, 2.284, 12.001], [9.018, 9.094, 11.711], [6.39, 2.84, 16.452], [6.898, 5.077, 10.165], [5.324, 8.433, 11.861], [1.926, 4.586, 13.638], [2.813, 4.427, 9.894], [1.475, 5.304, 12.24], [2.347, 10.496, 7.511], [9.371, 2.293, 15.55], [4.578, 6.407, 7.99], [9.316, 3.299, 10.192], [0.172, 3.01, 11.091], [8.368, 4.568, 10.638], [8.366, 1.99, 10.336], [7.896, 7.128, 8.158], [5.435, 1.147, 6.922], [3.135, 2.264, 6.414], [9.962, 4.317, 7.202], [8.86, 0.12, 12.118], [4.354, 2.448, 8.817], [2.32, 7.533, 7.9], [6.473, 6.124, 6.232], [8.878, 5.3, 6.479], [1.109, 0.936, 5.395], [4.073, 8.555, 9.592], [0.96, 6.769, 8.375], [9.624, 3.639, 8.649], [4.681, 8.892, 7.125], [5.628, 5.337, 7.382], [1.802, 2.001, 9.064], [3.78, 10.468, 5.316], [0.1, 8.763, 11.927], [1.433, 3.035, 13.452], [1.137, 10.032, 9.872], [5.766, 5.636, 22.673], [7.021, 2.134, 24.255], [8.674, 4.169, 19.403], [3.228, 0.464, 19.267], [8.489, 5.638, 22.86], [5.767, 2.134, 22.673], [5.729, 0.385, 24.63], [3.398, 7.639, 18.998], [5.727, 7.39, 24.629], [2.076, 7.242, 20.572], [1.816, 3.838, 20.42], [7.453, 6.82, 16.586], [0.474, 3.886, 24.621], [9.605, 7.386, 23.148], [5.962, 3.24, 13.831], [10.311, 5.561, 18.873], [7.061, 3.604, 20.383], [6.629, 0.663, 16.939], [8.485, 0.262, 19.522], [7.023, 9.132, 24.255], [4.522, 0.384, 21.041], [3.241, 2.137, 22.869], [5.769, 9.131, 22.671], [9.603, 3.886, 23.147], [0.475, 0.385, 24.622], [9.981, 7.416, 20.939], [8.491, 9.135, 22.861], [4.655, 3.877, 21.109], [7.083, 0.434, 21.02], [4.353, 7.389, 23.159], [9.844, 6.244, 16.398], [8.17, 7.384, 24.678], [2.915, 3.886, 24.681], [4.902, 7.278, 20.66], [5.727, 3.888, 24.63], [8.085, 4.672, 14.913], [8.168, 3.886, 24.673], [1.766, 9.135, 24.255], [9.862, 3.985, 21.053], [0.473, 7.386, 24.622], [1.405, 0.882, 15.99], [9.566, 2.225, 19.12], [5.834, 5.371, 20.486], [6.424, 9.221, 16.762], [0.754, 2.146, 20.482], [0.517, 5.63, 22.665], [7.665, 5.974, 19.842], [1.767, 5.634, 24.253], [7.022, 5.636, 24.254], [9.985, 9.33, 19.012], [2.116, 9.134, 18.884], [0.627, 3.55, 17.166], [9.604, 0.387, 23.149], [3.239, 9.138, 22.869], [2.914, 0.387, 24.684], [3.239, 5.638, 22.867], [0.514, 2.134, 22.667], [8.17, 0.385, 24.676], [4.355, 0.387, 23.16], [9.883, 0.384, 21.033], [5.706, 2.082, 20.489], [0.78, 9.115, 20.521], [5.886, 9.305, 20.593], [4.355, 3.888, 23.158], [6.937, 0.923, 14.878], [10.419, 1.609, 17.206], [7.44, 8.944, 19.424], [0.516, 9.131, 22.667], [8.487, 2.135, 22.861], [1.768, 2.136, 24.253], [2.913, 7.386, 24.682], [0.916, 5.577, 20.615], [6.756, 1.318, 18.799], [1.535, 5.218, 15.058], [8.208, 4.474, 17.483], [7.92, 8.211, 12.541], [4.588, 9.355, 19.08], [5.48, 10.392, 13.522], [5.33, 5.467, 15.676], [8.666, 0.487, 17.355], [0.936, 5.307, 16.945], [4.335, 0.589, 16.858], [6.375, 0.878, 11.851], [5.156, 5.027, 18.543], [3.145, 1.468, 15.773], [5.251, 8.405, 14.471], [1.47, 1.433, 18.604], [8.894, 7.454, 18.809], [5.704, 7.645, 16.077], [2.241, 6.085, 17.998], [1.922, 0.427, 20.841], [7.818, 2.722, 14.713], [4.236, 7.527, 17.145], [6.298, 6.266, 13.14], [4.282, 2.124, 19.083], [5.089, 4.134, 16.903], [5.331, 4.655, 12.978], [3.55, 4.636, 13.465]]}, "structure_after_r2SCAN": {"cell_angstrom": [10.5, 10.5, 30.0], "elements": "O O Si O O O O O O O Si O O O Si Si O O Si Si O O Si Si O O Si O Si Si O Si Si Si Si Si O Si Si O Si O Si O O O O O Si O O O O O O Si O O O O O O O Si O O Si O O O O O O Hf Hf Hf O O O Hf O O O O O Hf O O O Hf Hf Hf O O O Hf O O O O O Hf O O O O O O O Hf O O O O Hf O Hf O O Hf Hf O O O Hf O O O O O Hf O Hf Hf Hf Hf O Hf O O O Hf O Hf O O O O O Gd O O Ta O O O Ta O O Gd Ta O O Ta O O O Ta Ta O", "tags": "10100010110100101111011010000011100011111111101011110000100000100001011122112221211122111112122221211212212122121111121221112222222111121112222111111111111111111111111111", "positions_angstrom": [[8.575, 8.806, 10.183], [10.096, 2.97, 6.24], [1.29, 9.727, 11.463], [10.276, 7.886, 8.363], [8.275, 9.634, 7.72], [0.673, 5.413, 7.482], [5.763, 4.327, 11.268], [6.567, 9.819, 5.575], [1.127, 6.375, 9.938], [1.089, 0.63, 12.219], [7.968, 6.648, 6.589], [3.532, 3.055, 16.28], [10.433, 0.871, 7.784], [6.603, 4.826, 8.581], [6.622, 7.306, 12.047], [10.237, 1.318, 6.23], [3.657, 0.991, 14.022], [8.309, 2.342, 12.803], [7.884, 1.236, 11.658], [2.207, 5.593, 10.832], [8.426, 7.992, 5.733], [2.831, 2.304, 11.286], [8.432, 5.212, 16.175], [3.906, 7.888, 8.139], [3.47, 6.567, 11.213], [9.047, 0.356, 5.605], [1.273, 0.52, 8.615], [5.052, 3.951, 6.759], [8.095, 9.594, 6.107], [8.754, 8.41, 8.672], [6.798, 6.584, 10.613], [3.887, 8.121, 11.115], [3.025, 2.792, 9.737], [2.573, 0.771, 6.076], [4.541, 2.48, 7.21], [5.128, 10.182, 6.24], [2.772, 9.102, 11.783], [1.322, 2.206, 11.972], [9.032, 8.996, 11.713], [6.44, 2.557, 16.39], [6.854, 4.999, 10.209], [5.334, 8.345, 11.854], [1.927, 4.484, 13.585], [2.796, 4.4, 9.889], [1.452, 5.257, 12.226], [2.347, 10.496, 7.511], [9.377, 1.963, 15.501], [4.578, 6.407, 7.99], [9.299, 3.219, 10.167], [0.156, 2.929, 11.053], [8.327, 4.45, 10.637], [8.4, 1.866, 10.241], [7.896, 7.128, 8.158], [5.435, 1.147, 6.922], [3.135, 2.264, 6.414], [9.962, 4.317, 7.202], [8.878, 0.025, 12.099], [4.354, 2.448, 8.817], [2.32, 7.533, 7.9], [6.473, 6.124, 6.232], [8.878, 5.3, 6.479], [1.109, 0.936, 5.395], [4.085, 8.552, 9.588], [0.96, 6.769, 8.375], [9.624, 3.639, 8.649], [4.681, 8.892, 7.125], [5.628, 5.337, 7.382], [1.8, 2.002, 9.031], [3.78, 10.468, 5.316], [0.121, 8.675, 11.895], [1.38, 2.959, 13.412], [1.148, 10.016, 9.858], [5.899, 5.175, 22.541], [7.154, 1.673, 24.123], [8.763, 3.73, 19.299], [3.299, -0.007, 19.189], [8.622, 5.177, 22.728], [5.9, 1.674, 22.541], [5.862, -0.076, 24.498], [3.52, 7.197, 18.905], [5.86, 6.93, 24.497], [2.19, 6.772, 20.437], [1.9, 3.373, 20.313], [7.457, 6.475, 16.44], [0.607, 3.426, 24.489], [9.738, 6.925, 23.016], [5.956, 2.942, 13.799], [10.439, 5.085, 18.768], [7.128, 3.154, 20.19], [6.726, 0.321, 16.828], [8.573, -0.179, 19.408], [7.156, 8.672, 24.123], [4.619, -0.076, 20.924], [3.374, 1.676, 22.737], [5.902, 8.67, 22.539], [9.737, 3.425, 23.015], [0.608, -0.075, 24.49], [10.112, 6.957, 20.806], [8.624, 8.674, 22.729], [4.78, 3.43, 20.978], [7.167, -0.004, 20.88], [4.486, 6.928, 23.027], [9.902, 5.94, 16.383], [8.304, 6.924, 24.546], [3.049, 3.426, 24.549], [5.005, 6.836, 20.557], [5.861, 3.428, 24.498], [8.15, 4.4, 14.81], [8.301, 3.425, 24.541], [1.899, 8.674, 24.122], [9.952, 3.538, 20.924], [0.607, 6.925, 24.49], [1.442, 0.484, 15.878], [9.659, 1.81, 18.986], [5.955, 4.931, 20.395], [6.524, 8.881, 16.775], [0.839, 1.695, 20.365], [0.65, 5.169, 22.533], [7.784, 5.521, 19.795], [1.9, 5.173, 24.121], [7.156, 5.175, 24.122], [10.082, 8.906, 18.902], [2.215, 8.675, 18.794], [0.746, 3.136, 16.982], [9.737, -0.074, 23.017], [3.372, 8.678, 22.737], [3.048, -0.074, 24.552], [3.372, 5.177, 22.735], [0.647, 1.673, 22.535], [8.303, -0.076, 24.544], [4.488, -0.074, 23.028], [9.97, -0.051, 20.904], [5.783, 1.636, 20.364], [0.873, 8.654, 20.4], [5.98, 8.864, 20.478], [4.488, 3.428, 23.026], [7.003, 0.65, 14.787], [10.488, 1.207, 17.092], [7.546, 8.508, 19.346], [0.649, 8.671, 22.535], [8.62, 1.674, 22.728], [1.901, 1.675, 24.121], [3.046, 6.926, 24.55], [1.036, 5.118, 20.515], [6.852, 0.906, 18.682], [1.571, 5.074, 15.022], [8.278, 4.179, 17.401], [7.943, 8.111, 12.538], [4.677, 8.911, 18.97], [5.408, 10.352, 13.427], [5.352, 5.148, 15.376], [8.751, 0.077, 17.234], [1.001, 4.931, 16.915], [4.448, 0.247, 16.627], [6.386, 0.733, 11.703], [5.253, 4.733, 18.413], [3.148, 1.214, 15.755], [5.246, 8.358, 14.446], [1.556, 0.996, 18.485], [8.973, 7.012, 18.67], [5.764, 7.414, 15.932], [2.385, 5.66, 17.901], [1.998, -0.023, 20.732], [7.86, 2.454, 14.625], [4.325, 7.141, 17.011], [6.329, 6.204, 13.183], [4.348, 1.637, 18.983], [5.162, 3.881, 16.759], [5.38, 4.525, 13.176], [3.545, 4.478, 13.361]]}, "run_times": ["melt and quench of 2 cells with the learned potential PET-MAD, 64 runs (170 atoms): 2,797 to 6,468 s each on 4 vCPUs (AMD EPYC, Intel Xeon).", "r²SCAN relaxation in VASP, 127 runs (170 atoms): 1,144 to 11,300 s each on 16 vCPUs (AMD EPYC, Intel Xeon).", "HSE06 single point in VASP, 4 runs (170 atoms): 1,618 to 2,633 s each on 16 vCPUs (AMD EPYC)."]}